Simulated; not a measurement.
{"formula": "SrLaAg4", "space_group": "Immm", "property": "plasma frequency and Fermi velocity", "method": {"name": "r²SCAN", "program": "The DFT code and BoltzTraP2 26.3.1", "known_error": "In our tests on 28 metals, its plasma frequencies missed the measured ones by 13% in the median and were mostly too high, most of all in the magnets Fe and FeSn, at 1.7 and 2.6 times the measured."}, "notes": ["BoltzTraP2 interpolated the bands from 1619 irreducible k-points. The sums over the Fermi surface are at 300 K, without spin–orbit coupling. The plasma frequency is Drude's, unscreened. All electrons are taken to have one mean free path λ, which isn't calculated. Correlations that make electrons heavier are left out."], "values": {"plasma_frequency_eV": 4.12, "rms_fermi_velocity_1e5_m_per_s": 4.57, "resistivity_times_mean_free_path_1e-16_ohm_m2": 15.2, "lowest_plasma_frequency_eV": 3.43, "highest_plasma_frequency_eV": 4.63, "resistivity_times_mean_free_path_along_best_axis_1e-16_ohm_m2": 12.9, "resistivity_times_mean_free_path_along_worst_axis_1e-16_ohm_m2": 19.6}, "structure": {"cell": {"a": 4.756, "b": 7.841, "c": 8.27}, "sites": [["Sr", "2a", 0, 0, 0], ["La", "2d", 0.5, 0, 0.5], ["Ag", "8l", 0, 0.2372, 0.3332]], "relaxed_in": "r²SCAN", "starting_structure": "a calculated one from the Alexandria database"}, "ground_state": {"method": "r²SCAN", "program": "dft", "energy_above_hull_meV_per_atom": 22, "magnetic_order": "none"}, "notes_on_the_results": {"notes": ["The plasma frequency is 4.63 eV along a, 4.20 along c and 3.43 along b, with a root mean square of 4.12. On their own k-mesh, these sums have 0.80 states per eV and atom at the Fermi level.", "The resistivity times λ is 12.9 × 10⁻¹⁶ Ω m² along a, 14.7 along c and 19.6 along b, with a harmonic mean of 15.2."]}, "run_times": {"this_property": ["r²SCAN single point with band energies (6 atoms, 320 k-points, bands at 89 k-points): 22 s on 4 vCPUs (AMD EPYC).", "r²SCAN single point with band energies, 7 runs (6 atoms, 320 k-points): from 9 s (bands at 219 k-points) to 15 s (bands at 810 k-points) on 16 vCPUs (AMD EPYC), summing to 90 s.", "BoltzTraP2, band interpolation and Boltzmann transport, 4 runs (6 atoms, 4 bands): from 5 s (89 irreducible k-points) to 14 s (1,619 irreducible k-points) on 4 vCPUs (AMD EPYC), summing to 31 s.", "Together these used 28 vCPU-minutes."]}}